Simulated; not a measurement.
{"formula": "CmRuCu", "space_group": "Imma", "property": "electric field gradients and quadrupole couplings", "method": {"name": "r²SCAN", "program": "dft", "known_error": "In our tests on 74 crystals, none a known magnet or with a U, 83 quadrupole couplings lay typically 10% from the measured ones, but small ones can be far off, and in four salts with nearly degenerate d orbitals Fe's Mössbauer splittings were mostly 1.6 to 3 times too large."}, "notes": ["The gradients are for atoms at rest. Vzz is the tensor's principal value of largest size. A coupling is the size of eQVzz/h, for the isotope's tabulated quadrupole moment Q (Stone, IAEA, INDC(NDS)-0833, 2021).", "Spin–orbit coupling is left out, which can move the gradients at and beside Cm. In our tests it moved some heavy elements' by next to nothing, and Bi's in Bi₂Se₃ by over half.", "The gradients are those of the magnetic state, whose order, uneven filling of the orbitals or slight distortion can give a site a gradient or an asymmetry that the structure's symmetry forbids. Where it makes a site's atoms differ, the largest is given. An NQR line leaves out the hyperfine field of that order, which would split it.", "The remaining notes are on the crystal's structure and ground state.", "Nearly all the compounds of Cm from which the hull is built are copies of like elements' compounds, so a missing competing phase is likelier than usual.", "r²SCAN can choose the wrong magnetic order in a metal."], "caution": "Some of these results are doubtful; see the notes after them.", "values": {"sites": {"Cm": {"Vzz_1e21_V_per_m2": null}, "Ru": {"Vzz_1e21_V_per_m2": -5.01, "asymmetry": 0.11, "isotope": "101Ru", "quadrupole_coupling_size_MHz": 55.8, "highest_NQR_line_MHz": 16.7}, "Cu": {"Vzz_1e21_V_per_m2": -5.47, "asymmetry": 0.01, "Vzz_axis": "at 49° to its shortest bond (to Cu)", "isotope": "63Cu", "quadrupole_coupling_size_MHz": 29.1, "highest_NQR_line_MHz": 14.6}}}, "structure": {"cell": {"a": 5.256, "b": 5.016, "c": 7.819}, "sites": [["Cm", "4e", 0, 0.25, 0.623], ["Ru", "4c", 0.25, 0.25, 0.25], ["Cu", "4a", 0, 0, 0]], "relaxed_in": "r²SCAN", "starting_structure": "a guess, made by putting other elements into another crystal's structure, with its cell estimated from like compounds, by learned potentials and a fit to DFT's volumes"}, "ground_state": {"method": "r²SCAN", "program": "dft", "energy_above_hull_meV_per_atom": 0, "magnetic_order": "antiferromagnetic"}, "notes_on_the_results": {"notes": ["In 10²¹ V/m², Vzz comes out as +3.19 (asymmetry 0.21) at Cm. That isn't given as a value, since the f shell may be partly filled, and this calculation can't be relied on for which of its orbitals are filled.", "Among the atoms of Cu, Vzz lies along 2 different directions.", "By Löwdin's projections, Cu's d orbitals hold 9.67 electrons, and dxy + dx²−y² − (dxz + dyz)/2 − dz² is +0.03, with z along the axis of Vzz. These counts move charge from anions to cations, so they compare only between sites with like neighbours, and to about 0.03 electron. A positive imbalance makes Vzz more positive, but uneven p orbitals, which aren't counted, often outweigh it.", "At Ru, a coarser mesh of k-points may change the gradient by up to a quarter, or by 0.04 × 10²¹ V/m² where it is small."]}, "run_times": {"this_property": ["r²SCAN single point with electric field gradients, 2 runs (12 atoms, spin-polarised): 42 s (448 k-points) and 83 s (924 k-points) on 16 vCPUs (Intel Xeon).", "r²SCAN single point (12 atoms, 400 k-points, spin-polarised): 53 s on 16 vCPUs (Intel Xeon).", "Together these used 47 vCPU-minutes."]}}